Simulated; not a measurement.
{"formula": "Nb6Mn5Fe", "space_group": "Immm", "property": "relaxed structure and formation energy", "method": {"name": "r²SCAN", "program": "dft", "known_error": "On magnetic metals in our tests, it missed measured formation enthalpies by 0.08 eV per atom and volumes by 2% on average. Its competing phases and elements may have used any of our builds. Put on one zero, their energies agreed within 0.13 meV per atom in nine of ten, but about one magnetic run in fifty ended in another state."}, "notes": ["A learned potential took the relaxation's first steps, and DFT finished it. No distortion of lower symmetry was looked for, except any that an order of spins or orbitals brings, so the crystal may be unstable against one.", "In our tests the cohesive energies of 22 transition metals missed by 0.4 eV per atom on average, and a compound carries its elements' errors in proportion.", "The states at the Fermi level are averaged over about 0.1 eV.", "A label such as Nb1 counts that element's sites, in the structure's order.", "The formation energy is relative to bcc Nb, antiferromagnetic δ-Mn (lower in r²SCAN than its usual form) and ferromagnetic bcc Fe.", "Our list of phases has no other structure of this formula, so none was compared.", "r²SCAN puts the magnetic metals Cr, Fe and Co too low in energy beside many of their compounds, so one that has been made can seem unstable, most of all where that element is among its competing phases. In our tests, the formation energies of CoSb, Co₂P, Zr₂Co, HfCo₂, FeGe, FeSi and Cr₃Si lay about 0.1 to 0.2 eV per atom above measured ones, but those of Pt's alloys with Cr or Fe (CrPt₃, FePt, FePt₃ and Fe₃Pt) lay about as far below.", "r²SCAN can give a metal moments that are too large, or that the real one lacks, and can choose the wrong order."], "values": {"formation_energy_eV_per_atom": 0.038, "energy_above_hull_meV_per_atom": 82, "cohesive_energy_eV_per_atom": 4.91, "band_gap_eV": 0.0, "states_at_fermi_level_per_eV_per_atom": 0.43, "unenhanced_sommerfeld_coefficient_mJ_per_K2_per_mol_of_atoms": 1.03, "density_g_per_cm3": 8.62, "volume_Å3_per_atom": 14.25, "magnetic_order": "antiferromagnetic", "kind_of_order_is_decided_in_this_method": true, "net_moment_μB_per_formula_unit": 0.0, "dimensions_of_bonding": 3, "is_polar": false, "nearest_neighbours_Å": {"Nb–Mn": 2.64, "Nb–Fe": 2.65}, "neighbours": {"Nb1": "6 Mn (4 at 2.64 and 2 at 2.65 Å), 2 Fe at 2.65 Å and 6 Nb (1 at 3.04, 4 at 3.06 and 1 at 3.07 Å)", "Nb2": "7 Mn (4 at 2.64 and 3 at 2.65 Å), 1 Fe at 2.65 Å and 6 Nb (3 at 3.05 and 3 at 3.06 Å)", "Mn1": "8 Nb (4 at 2.64 and 4 at 2.65 Å), 2 Fe at 3.05 Å and 4 Mn at 3.06 Å", "Mn2": "8 Nb at 2.64 Å and 6 Mn (4 at 3.05 and 2 at 3.06 Å)", "Mn3": "8 Nb (2 at 2.64 and 6 at 2.65 Å), 4 Mn at 3.05 Å and 2 Fe at 3.05 Å", "Fe": "8 Nb at 2.65 Å and 6 Mn at 3.05 Å"}, "lowest_mixture_of_other_formulas": [{"formula": "NbMn2", "space_group": "P6_3/mmc", "share_of_atoms": 0.594, "formation_energy_eV_per_atom": -0.055, "structure_is_from": "the Materials Project"}, {"formula": "Nb", "share_of_atoms": 0.281}, {"formula": "NbMnFe4", "space_group": "F-43m", "share_of_atoms": 0.125, "formation_energy_eV_per_atom": -0.086, "structure_is_from": "Alexandria"}], "energy_above_that_mixture_meV_per_atom": 82}, "structure": {"cell": {"a": 4.32, "b": 6.108, "c": 12.962}, "sites": [["Nb", "4g", 0, 0.2487, 0], ["Nb", "8l", 0, 0.2506, 0.3328], ["Mn", "2b", 0, 0.5, 0.5], ["Mn", "4i", 0, 0, 0.1669], ["Mn", "4j", 0.5, 0, 0.3334], ["Fe", "2c", 0.5, 0.5, 0]], "relaxed_in": "r²SCAN", "before_relaxation": {"source": "a calculated one from the Alexandria database", "space_group": "Immm", "cell": {"a": 4.35, "b": 6.144, "c": 12.977}, "sites": [["Nb", "4g", 0, 0.2489, 0], ["Nb", "8l", 0, 0.2504, 0.3331], ["Mn", "2b", 0, 0.5, 0.5], ["Mn", "4i", 0, 0, 0.1666], ["Mn", "4j", 0.5, 0, 0.3337], ["Fe", "2c", 0.5, 0.5, 0]]}}, "notes_on_the_results": {"notes": ["The hull is built from a list of measured and predicted phases of these elements, in the same method. Most of those were relaxed by a learned potential and then loosely by DFT, which in a few left the potential's cell as it was. Where a further search of such a phase's structure and magnetic order ended lower and lowers the hull, that result counts."]}, "run_times": {"relaxation_and_ground_state": ["The learned potential PET-OMat, first guess at the structure, which DFT may not use (12 atoms): 7 s on 4 vCPUs (AMD EPYC).", "r²SCAN single point, 10 runs (12 atoms): from 15 s (48 k-points, spin-polarised) to 38 s (243 k-points, spin-polarised, light settings) on 4 vCPUs (AMD EPYC), summing to 4.8 min.", "r²SCAN single point, 17 runs (spin-polarised): from 12 s (12 atoms, 432 k-points, light settings) to 81 s (24 atoms, 288 k-points) on 16 vCPUs (AMD EPYC), summing to 7.7 min.", "r²SCAN relaxation, 3 runs (spin-polarised, 4 steps): from 21 s (12 atoms, 240 k-points) to 2.2 min (24 atoms, 288 k-points) on 16 vCPUs (AMD EPYC), summing to 3.0 min.", "r²SCAN single point (12 atoms, 240 k-points, spin-polarised, light settings): 24 s on 16 vCPUs (AMD EPYC).", "r²SCAN single point with band energies (24 atoms, 288 k-points, bands at 199 k-points, spin-polarised): 2.5 min on 16 vCPUs (AMD EPYC).", "Together these used 3.9 vCPU-hours."]}}